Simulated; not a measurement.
{"formula": "ZrCoRuAl", "space_group": "F-43m", "property": "magnetic ground state among collinear orders", "method": {"name": "r²SCAN", "program": "dft", "known_error": "On insulators without a U in our tests, it told rightly whether a magnet has a net moment or is an antiferromagnet in 124 of 135, missed measured ordered moments by 0.4 μB on average, and gave an order to 9 of 22 that really have none. Its competing phases and elements may have used any of our builds. Put on one zero, their energies agreed within 0.13 meV per atom in nine of ten, but about one magnetic run in fifty ended in another state."}, "notes": ["The moments are spins alone, and a site's is that within a sphere whose radius is about 0.4 of its atom's shortest bond.", "r²SCAN puts the magnetic metals Cr, Fe and Co too low in energy beside many of their compounds, so one that has been made can seem unstable, most of all where that element is among its competing phases."], "caution": "Some of these results are doubtful; see the notes after them.", "values": {"magnetic_order": "antiferromagnetic", "kind_of_order_is_decided_in_this_method": false, "net_moment_μB_per_formula_unit": 0.0, "site_moments_μB": {"Co": [0.49, -0.49]}, "list_of_orders": [{"order": "the ground state's order (spins opposed in half of the Co–Co pairs at 4.35 Å)", "energy_meV_per_magnetic_atom": -2.0}, {"order": "no moments", "energy_meV_per_magnetic_atom": 0}]}, "structure": {"cell": {"a": 6.148}, "sites": [["Zr", "4a", 0, 0, 0], ["Co", "4c", 0.25, 0.25, 0.25], ["Ru", "4d", 0.75, 0.75, 0.75], ["Al", "4b", 0.5, 0.5, 0.5]], "relaxed_in": "r²SCAN", "starting_structure": "a calculated one from the Open Quantum Materials Database"}, "ground_state": {"method": "r²SCAN", "program": "dft", "energy_above_hull_meV_per_atom": 22}, "notes_on_the_results": {"notes": ["By their coarse meshes of k-points, the list's energies can be several meV off.", "The magnetic order is undecided, since the lowest states are too close to rank with confidence. The values are for one of them. Spins are opposed in half of the Co–Co pairs at 4.35 Å and in all at 6.15 Å. The spins form alternating (111) layers, 3.5 Å apart. Only some starts reach its moments, and DFT often gives such a metal moments that the real one lacks, so this one's may not be real.", "This is the lowest state found from six collinear starts. The list's distances and energies, per Co, are from rougher runs with fewer k-points, on the structure relaxed from parallel spins. With the full k-points, and relaxed only where that promised a gain, this state lies 2.0 meV per Co below the state without moments. Relaxing this order promised next to no gain, so its structure is the one to which the parallel start relaxed.", "Calculated moments can open a gap as narrow as this crystal's in one that is really a metal, as r²SCAN's do in TaSe₂, though a real gap may also be wider."]}}